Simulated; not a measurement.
{"formula": "Sc5Pt4Cu", "space_group": "P4/mmm", "property": "plasma frequency and Fermi velocity", "method": {"name": "r²SCAN", "program": "The DFT code and BoltzTraP2 26.3.1", "known_error": "In our tests on 28 metals, its plasma frequencies missed the measured ones by 13% in the median and were mostly too high, most of all in the magnets Fe and FeSn, at 1.7 and 2.6 times the measured."}, "notes": ["BoltzTraP2 interpolated the bands from 1890 irreducible k-points. The sums over the Fermi surface are at 300 K, without spin–orbit coupling. The plasma frequency is Drude's, unscreened. All electrons are taken to have one mean free path λ, which isn't calculated. Correlations that make electrons heavier are left out."], "values": {"plasma_frequency_eV": 5.64, "rms_fermi_velocity_1e5_m_per_s": 6.28, "resistivity_times_mean_free_path_1e-16_ohm_m2": 10.3, "lowest_plasma_frequency_eV": 3.3, "highest_plasma_frequency_eV": 6.51, "resistivity_times_mean_free_path_along_best_axis_1e-16_ohm_m2": 7.99, "resistivity_times_mean_free_path_along_worst_axis_1e-16_ohm_m2": 23.5}, "structure": {"cell": {"a": 3.304, "c": 16.082}, "sites": [["Sc", "1a", 0, 0, 0], ["Sc", "2g", 0, 0, 0.2006], ["Sc", "2g", 0, 0, 0.4011], ["Pt", "2h", 0.5, 0.5, 0.0998], ["Pt", "2h", 0.5, 0.5, 0.3002], ["Cu", "1d", 0.5, 0.5, 0.5]], "relaxed_in": "r²SCAN", "starting_structure": "a calculated one from the Alexandria database"}, "ground_state": {"method": "r²SCAN", "program": "dft", "energy_above_hull_meV_per_atom": 27, "magnetic_order": "none"}, "notes_on_the_results": {"notes": ["The plasma frequency is 6.51 eV in the ab plane and 3.30 along c, with a root mean square of 5.64. On their own k-mesh, these sums have 0.54 states per eV and atom at the Fermi level.", "The resistivity times λ is 7.99 × 10⁻¹⁶ Ω m² in the ab plane and 23.5 along c, with a harmonic mean of 10.3."]}, "run_times": {"this_property": ["r²SCAN single point with band energies (10 atoms, 288 k-points, bands at 56 k-points): 25 s on 4 vCPUs (AMD EPYC).", "r²SCAN single point with band energies, 9 runs (10 atoms, 288 k-points): from 9 s (bands at 128 k-points) to 26 s (bands at 945 k-points) on 16 vCPUs (AMD EPYC), summing to 2.8 min.", "BoltzTraP2, band interpolation and Boltzmann transport, 5 runs (10 atoms, 10 bands): from 13 s (56 irreducible k-points) to 48 s (1,890 irreducible k-points) on 4 vCPUs (AMD EPYC), summing to 1.8 min.", "Together these used 53 vCPU-minutes."]}}